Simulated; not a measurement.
{"formula": "InGaAsP", "space_group": "R3m", "property": "relaxed structure and formation energy", "method": {"name": "r²SCAN+rVV10", "program": "dft", "known_error": "On compounds with a large volume per atom in our tests, it missed measured formation enthalpies by 0.06 eV per atom and volumes by 1.7% on average. Its competing phases and elements may have used any of our builds. Put on one zero, their energies agreed within 0.13 meV per atom in nine of ten, but about one magnetic run in fifty ended in another state."}, "notes": ["A learned potential took the relaxation's first steps, and DFT finished it. No distortion of lower symmetry was looked for, except any that an order of spins or orbitals brings, so the crystal may be unstable against one.", "The hull is built from a list of measured and predicted phases of these elements, in the same method. Most of those were relaxed by a learned potential and then loosely by DFT, which in a few left the potential's cell as it was.", "Our list of phases has no other structure of this formula, so none was compared."], "caution": "Some of these results are doubtful; see the notes after them.", "values": {"formation_energy_eV_per_atom": -0.349, "energy_above_hull_meV_per_atom": 88, "cohesive_energy_eV_per_atom": 3.42, "band_gap_eV": 0.35, "gap_is_direct": true, "least_direct_gap_eV": 0.35, "density_g_per_cm3": 5.03, "volume_Å3_per_atom": 23.99, "magnetic_order": "none", "dimensions_of_bonding": 3, "is_polar": true, "nearest_neighbours_Å": {"Ga–As": 2.43, "Ga–P": 2.45, "In–P": 2.55}, "neighbours": {"In": "1 P at 2.55 Å and 3 As at 2.56 Å [InPAs₃ tetrahedron, angles 105 to 114°]", "Ga": "1 As at 2.43 Å and 3 P at 2.45 Å [GaAsP₃ tetrahedron]", "As": "1 Ga at 2.43 Å and 3 In at 2.56 Å", "P": "3 Ga at 2.45 Å and 1 In at 2.55 Å"}, "lowest_mixture_of_other_formulas": [{"formula": "InAs", "space_group": "F-43m", "share_of_atoms": 0.5, "formation_energy_eV_per_atom": -0.36, "structure_is_from": "the Materials Project"}, {"formula": "GaP", "space_group": "F-43m", "share_of_atoms": 0.5, "formation_energy_eV_per_atom": -0.515, "structure_is_from": "the Materials Project"}], "energy_above_that_mixture_meV_per_atom": 88}, "structure": {"cell": {"a": 4.065, "c": 20.116}, "sites": [["In", "3a", 0, 0, 0], ["Ga", "3a", 0, 0, 0.4948], ["As", "3a", 0, 0, 0.6158], ["P", "3a", 0, 0, 0.1266]], "relaxed_in": "r²SCAN+rVV10", "before_relaxation": {"source": "a calculated one from the Alexandria database", "space_group": "R3m", "cell": {"a": 4.127, "c": 20.408}, "sites": [["In", "3a", 0, 0, 0], ["Ga", "3a", 0, 0, 0.4945], ["As", "3a", 0, 0, 0.6158], ["P", "3a", 0, 0, 0.1263]]}}, "notes_on_the_results": {"notes": ["With a gap as narrow as this crystal's, r²SCAN+rVV10 can put the wrong valley lowest, as it does in Ge.", "Through its 3 As and 1 P, In shares corners with 6 In (In–As–In 105°) and 6 Ga. Through its 1 As and 3 P, Ga shares corners with 6 In and 6 Ga (Ga–P–Ga 112°).", "The formation energy is relative to fcc In, α-Ga, grey As and black P (measured enthalpies usually start from red P or else from white P, which lies higher).", "No moments survive from a start with parallel spins.", "The band gap is direct, at Γ.", "In r²SCAN+rVV10, a gap as narrow as this crystal's is often half the real one, or less."]}, "run_times": {"relaxation_and_ground_state": ["The learned potential PET-MAD, first guess at the structure, which DFT may not use (4 atoms): 12 s on 4 vCPUs (Intel Xeon).", "r²SCAN+rVV10 single point, 4 runs (4 atoms): from 4 s (108 k-points, light settings) to 16 s (500 k-points) on 4 vCPUs (Intel Xeon), summing to 34 s.", "r²SCAN+rVV10 relaxation (4 atoms, 196 k-points, 6 steps): 19 s on 4 vCPUs (Intel Xeon Platinum 8259CL).", "r²SCAN+rVV10 single point with band energies (4 atoms, 256 k-points, bands at 150 k-points): 3 s on one H100 GPU.", "r²SCAN+rVV10 single point with band energies, 3 runs (4 atoms, 256 k-points): from 8 s (bands at 19 k-points) to 14 s (bands at 12 k-points) on 4 vCPUs (Intel Xeon), summing to 36 s.", "Together these used 6.7 vCPU-minutes and 3 s of an H100."]}}